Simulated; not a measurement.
{"formula": "LaBiO3", "space_group": "P2_1/c", "property": "effective masses", "method": {"name": "r²SCAN without spin–orbit coupling or phonons, as the bare bands' conductivity masses, averaged over each edge's carriers at 300 K", "program": "The DFT code and BoltzTraP2 26.3.1", "known_error": "Without spin–orbit coupling, masses in compounds of Tl, Pb, Bi, Po or At can be far off, and in our tests on two lead chalcogenides were about four times the measured ones or more."}, "notes": ["A carrier's mass is the harmonic mean over directions.", "The distance to the next band is the least at one k-point, among the states within 0.1 eV of the edge.", "Spin–orbit coupling on its heavy atoms can change the masses markedly.", "The remaining notes are on the crystal's structure and ground state.", "With spin–orbit coupling a gap in r²SCAN is usually too narrow, so it needn't be nearer the real one than the gap without."], "caution": "The crystal's structure or ground state is in some doubt; see the notes after the results.", "values": {"electron_mass_mₑ": 0.69, "electron_masses_by_direction_mₑ": {"along b": 0.45, "normal to the ab plane": 0.66, "along a": 1.6}, "electron_density_of_states_mass_mₑ": 0.76, "effective_density_of_conduction_states_at_300_K_per_cm3": 1.7e+19, "conduction_bottom_at": "Γ", "distance_to_the_next_conduction_band_eV": 1.06, "hole_mass_mₑ": 3.0, "hole_masses_by_direction_mₑ": {"along b": 1.6, "at 12° from [101]": 3.7, "at 7° from [10−1]": 9.1}, "hole_density_of_states_mass_mₑ": 4.3, "effective_density_of_valence_states_at_300_K_per_cm3": 2.2e+20, "valence_top_at": "Γ", "distance_to_the_next_valence_band_eV": 0.0}, "structure": {"cell": {"a": 7.193, "b": 6.224, "c": 7.78, "beta": 100.84}, "sites": [["La", "4e", 0.144, 0.1989, 0.1582], ["Bi", "4e", 0.4033, 0.7362, 0.0553], ["O", "4e", 0.0346, 0.6489, 0.6513], ["O", "4e", 0.3197, 0.1213, 0.4552], ["O", "4e", 0.5188, 0.0578, 0.187]], "relaxed_in": "r²SCAN", "starting_structure": "a calculated one from the Alexandria database"}, "ground_state": {"method": "r²SCAN", "program": "dft", "energy_above_hull_meV_per_atom": 130, "magnetic_order": "none"}, "notes_on_the_results": {"notes": ["The remaining notes are on the crystal's structure and ground state.", "Another structure of this formula, one built by analogy with a form of LaAsO₃, in space group P2_1/m, lies 52 meV per atom below the crystal.", "Without spin–orbit coupling, a wide gap in r²SCAN of an oxide of Bi is typically within about 10% of the measured edge of absorption."]}, "run_times": {"this_property": ["r²SCAN single point with band energies, 5 runs (20 atoms, 36 k-points): from 13 s (bands at 55 k-points) to 32 s (bands at 320 k-points) on 16 vCPUs (AMD EPYC), summing to 1.9 min.", "r²SCAN single point with band energies (20 atoms, 36 k-points, bands at 19 k-points): 17 s on 4 vCPUs (AMD EPYC).", "BoltzTraP2, band interpolation and Boltzmann transport (20 atoms, 3 bands, 571 irreducible k-points): 15 s on 4 vCPUs (Intel Xeon).", "Together these used 33 vCPU-minutes."]}}